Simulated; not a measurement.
{"formula": "Ca3Co2Ga3", "space_group": "C2/m", "property": "Bader charges", "method": {"name": "r²SCAN, with Bader's analysis of the density", "program": "our DFT code", "known_error": "In our tests on over 100 crystals, our DFT code's and VASP's mean charges of an element differed by 0.01 e in the median, and by about 0.3 e at most, in perchlorates, where our DFT code's match a calculation with all the electrons."}, "notes": ["Sites are numbered by element in the order of the structure's list, and are given only where an element's atoms differ by 0.05 e or more.", "A Bader charge is not an oxidation state: in a salt it's usually smaller, and in an alloy it also counts how the atoms share the space.", "Our own script averages the atoms' charges, and gives any maximum of the density on a bond between two like atoms of a non-metal or metalloid to those atoms.", "Electrons between the atoms, as in an electride, count as an atom's unless the density has a maximum there.", "The remaining notes are on the crystal's structure and ground state.", "r²SCAN puts the magnetic metals Cr, Fe and Co too low in energy beside many of their compounds, so one that has been made can seem unstable, most of all where that element is among its competing phases.", "r²SCAN can give a metal moments that are too large, or that the real one lacks, and can choose the wrong order."], "structure": {"cell": {"a": 16.83, "b": 3.944, "c": 5.174, "beta": 97.92}, "sites": [["Ca", "2a", 0, 0, 0], ["Ca", "4i", 0.1552, 0, 0.5567], ["Co", "4i", 0.2227, 0, 0.0604], ["Ga", "2d", 0, 0.5, 0.5], ["Ga", "4i", 0.3588, 0, 0.9372]], "relaxed_in": "r²SCAN", "starting_structure": "a calculated one from the Alexandria database"}, "values": {"mean_charges_e": {"Ca": 1.33, "Co": -0.68, "Ga": -0.87}, "charges_of_unlike_sites_e": {"Ga1": -1.19, "Ga2": -0.71}, "mean_basin_volumes_Å3": {"Ca": 14.9, "Co": 19.2, "Ga": 29.0}}, "ground_state": {"method": "r²SCAN", "program": "our DFT code", "energy_above_hull_meV_per_atom": 131, "magnetic_order": "antiferromagnetic"}, "run_times": {"this_property": ["Our DFT code, r²SCAN single point with Bader charges (16 atoms, 320 k-points, spin-polarised): 2.8 min on 16 vCPUs (Intel Xeon)."]}}